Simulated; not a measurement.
{"formula": "Sr2InSi", "space_group": "Amm2", "property": "relaxed structure and formation energy", "method": {"name": "r²SCAN", "program": "dft", "known_error": "On alloys and other crystals with few anions or none in our tests, it missed measured formation enthalpies by 0.05 eV per atom and volumes by 1.5% on average. Its competing phases and elements may have used any of our builds. Put on one zero, their energies agreed within 0.13 meV per atom in nine of ten, but about one magnetic run in fifty ended in another state."}, "notes": ["A learned potential took the relaxation's first steps, and DFT finished it. No distortion of lower symmetry was looked for, except any that an order of spins or orbitals brings, so the crystal may be unstable against one.", "The hull is built from a list of measured and predicted phases of these elements, in the same method. Most of those were relaxed by a learned potential and then loosely by DFT, which in a few left the potential's cell as it was.", "The states at the Fermi level are averaged over about 0.1 eV.", "A label such as Sr1 counts that element's sites, in the structure's order.", "The formation energy is relative to fcc Sr (ferromagnetic in r²SCAN, unlike the real metal; the moments lower that metal by about 8 meV per Sr atom), tetragonal In and diamond Si.", "Our list of phases has no other structure of this formula, so none was compared."], "values": {"formation_energy_eV_per_atom": -0.535, "energy_above_hull_meV_per_atom": 21, "cohesive_energy_eV_per_atom": 3.2, "band_gap_eV": 0.0, "states_at_fermi_level_per_eV_per_atom": 0.3, "unenhanced_sommerfeld_coefficient_mJ_per_K2_per_mol_of_atoms": 0.7, "density_g_per_cm3": 4.12, "volume_Å3_per_atom": 32.07, "magnetic_order": "none", "dimensions_of_bonding": 3, "is_polar": true, "nearest_neighbours_Å": {"In–Si": 2.75, "Sr–Si": 3.37, "Sr–In": 3.41}, "neighbours": {"Sr1": "4 Si at 3.37 Å, 3 In (2 at 3.43 and 1 at 3.57 Å) and 6 Sr (2 at 4.04 and 4 at 4.20 Å)", "Sr2": "4 In at 3.41 Å, 3 Si (1 at 3.43 and 2 at 3.53 Å) and 6 Sr (2 at 4.04 and 4 at 4.20 Å)", "In": "2 Si at 2.75 Å (107° apart) and 7 Sr (4 at 3.41, 2 at 3.43 and 1 at 3.57 Å)", "Si": "2 In at 2.75 Å (107° apart) and 7 Sr (4 at 3.37, 1 at 3.43 and 2 at 3.53 Å)"}, "lowest_mixture_of_other_formulas": [{"formula": "SrIn", "space_group": "Fdd2", "share_of_atoms": 0.5, "formation_energy_eV_per_atom": -0.564, "structure_is_from": "the Materials Project"}, {"formula": "SrSi", "space_group": "Cmcm", "share_of_atoms": 0.5, "formation_energy_eV_per_atom": -0.547, "structure_is_from": "the Materials Project"}], "energy_above_that_mixture_meV_per_atom": 21}, "structure": {"cell": {"a": 4.431, "b": 4.815, "c": 12.024}, "sites": [["Sr", "2a", 0, 0, 0], ["Sr", "2b", 0.5, 0, 0.2813], ["In", "2a", 0, 0, 0.7029], ["Si", "2b", 0.5, 0, 0.5668]], "relaxed_in": "r²SCAN", "before_relaxation": {"source": "a calculated one from the Alexandria database", "space_group": "Amm2", "cell": {"a": 4.444, "b": 4.821, "c": 12.041}, "sites": [["Sr", "2a", 0, 0, 0], ["Sr", "2b", 0.5, 0, 0.2822], ["In", "2a", 0, 0, 0.7036], ["Si", "2b", 0.5, 0, 0.5656]]}}, "notes_on_the_results": {"notes": ["The relaxed crystal is itself among the listed phases, one built by analogy with a form of Sr₂GaSi.", "No moments survive from a start with parallel spins."]}, "run_times": {"relaxation_and_ground_state": ["r²SCAN single point, 3 runs (4 atoms): from 9 s (240 k-points, light settings) to 15 s (240 k-points, spin-polarised, light settings) on 4 vCPUs (Intel Xeon), summing to 39 s.", "r²SCAN relaxation (4 atoms, 336 k-points, 6 steps): 19 s on 4 vCPUs (AMD EPYC).", "r²SCAN relaxation (4 atoms, 1,600 k-points, 4 steps): 16 s on 16 vCPUs (AMD EPYC).", "r²SCAN single point with band energies (4 atoms, 420 k-points, bands at 268 k-points): 18 s on 4 vCPUs (Intel Xeon).", "Together these used 9.3 vCPU-minutes."]}}